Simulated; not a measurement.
{"formula": "VCrIrSi", "space_group": "F-43m", "property": "Bader charges", "method": {"name": "r²SCAN, with Bader's analysis of the density", "program": "our DFT code", "known_error": "In our tests on over 100 crystals, our DFT code's and VASP's mean charges of an element differed by 0.01 e in the median, and by about 0.3 e at most, in perchlorates, where our DFT code's match a calculation with all the electrons."}, "notes": ["A Bader charge is not an oxidation state: in a salt it's usually smaller, and in an alloy it also counts how the atoms share the space.", "Our own script averages the atoms' charges, and gives any maximum of the density on a bond between two like atoms of a non-metal or metalloid to those atoms.", "Electrons between the atoms, as in an electride, count as an atom's unless the density has a maximum there.", "The values leave out spin–orbit coupling.", "The remaining notes are on the crystal's structure and ground state.", "r²SCAN puts the magnetic metals Cr, Fe and Co too low in energy beside many of their compounds, so one that has been made can seem unstable, most of all where that element is among its competing phases."], "structure": {"cell": {"a": 5.84}, "sites": [["V", "4a", 0, 0, 0], ["Cr", "4c", 0.25, 0.25, 0.25], ["Ir", "4d", 0.75, 0.75, 0.75], ["Si", "4b", 0.5, 0.5, 0.5]], "relaxed_in": "r²SCAN", "starting_structure": "a calculated one from the Open Quantum Materials Database"}, "values": {"mean_charges_e": {"V": 1.1, "Cr": 0.32, "Ir": -1.75, "Si": 0.33}, "mean_basin_volumes_Å3": {"V": 8.9, "Cr": 10.6, "Ir": 19.1, "Si": 11.2}}, "ground_state": {"method": "r²SCAN", "program": "our DFT code", "energy_above_hull_meV_per_atom": 126, "magnetic_order": "none"}, "run_times": {"this_property": ["Our DFT code, r²SCAN single point with Bader charges (4 atoms, 16×16×16 k-mesh): 18 s on 4 vCPUs (AMD EPYC)."]}}